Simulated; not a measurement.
{"formula": "Y2CoGa4Ge2", "space_group": "I4/mmm", "property": "optical response and colour of a metal", "method": {"name": "r²SCAN", "program": "dft", "known_error": "In our tests on 21 metals, its reflectance near 633 nm missed the measured one by 4 percentage points in the median, but by 19 to 28 in copper, TiN and AuAl₂, and in an earlier test by 38 in VN."}, "notes": ["The spectrum is that of independent particles, without local fields or spin–orbit coupling. The free electrons' damping isn't calculated, but taken as 0.1 eV. The transitions between bands are smeared by 0.1 eV, and their lifetimes, which would smooth peaks and dips, are left out.", "A reflectance is a flat surface's at normal incidence, and the colour is that of its mirror reflection in daylight. They and ε are means over polarisations. The film is free-standing and has that mean ε, and the sunlight is AM1.5G. The sphere is far smaller than the wavelength, and a value for a range is a mean over photon energy. The dip is the lowest clear local minimum from 390 to 750 nm, and its place is only rough.", "The lowest plasmon is taken as the first energy at which ε₁ rises through zero with an ε₂ under 2, or under 5 if that zero is sharp. The strongest peak of energy loss can lie far higher. Over 8 eV ε₁ often grazes zero, so the plasmon can be many eV wide, and another zero could have counted. Its energy hasn't been tested against measurement."], "values": {"unscreened_plasma_energy_of_free_electrons_eV": 3.57, "least_unscreened_plasma_energy_over_polarisations_eV": 2.09, "polarisation_of_plasmon_and_onset": "across c", "lowest_plasmon_eV": 15.16, "interband_onset_eV": null, "reflectance_percent": {"450 nm": 50, "550 nm": 48, "633 nm": 49, "650 nm": 50}, "permittivity_at_633_nm": {"ε1": 6.1, "ε2": 20}, "dip_in_reflectance": {"wavelength_nm": 510, "reflectance_percent": 47}, "interband_ε2": {"0.5 eV": 19, "0.75 eV": 22, "1 eV": 20, "1.25 eV": 22, "1.5 eV": 27, "2 eV": 20, "3 eV": 21, "5 eV": 10}, "colour_CIELAB": {"L*": 75, "a*": 2, "b*": -1, "C*": 2}, "sunlight_absorbed_by_an_opaque_piece_percent": 48, "daylight_through_a_10_nm_film_percent": 23, "width_of_hyperbolic_range_eV": 0.06, "absorption_of_a_small_sphere_in_water_um2_per_um3": {"400 to 700 nm": 10, "700 to 1350 nm": 4.7}, "mean_interband_ε2_from_800_to_2500_nm": 22}, "structure": {"cell": {"a": 4.147, "c": 19.288}, "sites": [["Y", "4e", 0, 0, 0.1796], ["Co", "2a", 0, 0, 0], ["Ga", "8g", 0, 0.5, 0.0657], ["Ge", "4e", 0, 0, 0.3324]], "relaxed_in": "r²SCAN", "starting_structure": "a guess, made by putting other elements into another crystal's structure, and relaxing or resizing it with learned potentials"}, "ground_state": {"method": "r²SCAN", "program": "dft", "energy_above_hull_meV_per_atom": 0, "magnetic_order": "none"}, "notes_on_the_results": {"notes": ["The free electrons' plasma energy is 3.57 eV (4.1 across c and 2.1 along c). The plasmon is given for light polarised across c, where the crystal conducts best. That polarisation's ε₁ first rises through zero at 0.92 eV, but with an ε₂ of 22 that is too damped to count as a plasmon. The lowest zero that is sharp, or has little loss, is the plasmon at 15.16 eV.", "Up to 8 eV, the mean ε₂ of the transitions between bands has local peaks of 27 at 1.5 eV and 24 at 3.4 eV. For light polarised across c, the ε₂ of the transitions between bands is already over 1 at 0.3 eV, the lowest energy that is looked at, so no onset is given. A clear window, in which it stays under 1 just above the plasmon, is looked for only where the plasmon lies under 5 eV.", "At 633 nm, by axis, ε is 4.9 + 15i across c and 8.6 + 30i along c. Depending on the polarisation, it reflects 45% across c and 57% along c, a contrast of 12 points.", "The absorption of a small sphere of it in water has no strong, clear peak between 0.5 and 5 eV, but rises to 51 μm² per μm³ by 5 eV. The sphere's plasmon needs ε₁ near −3.5 and a small ε₂.", "From 0.44 eV to 0.50 eV the crystal is hyperbolic: ε₁ is negative for one polarisation and positive for another, and in both larger in size than ε₂. The loss matters least at 0.46 eV, where ε is −48 + 39i across c and 18 + 14i along c. Its lower end is set by the positive ε₁, and just beyond it ε is 14 + 15i along c. Its upper end is set by the negative ε₁, and just beyond it ε is −35 + 36i across c."]}, "run_times": {"this_property": ["r²SCAN single point with independent-particle optics (9 atoms, 512 k-points, 125 bands, k·p interpolation between the k-points): 89 s on 4 vCPUs (AMD EPYC)."]}}